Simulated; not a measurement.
{"fragment": "CNH", "formula": "CHN", "face": "CoSi₂(111)", "about": "Part of a network of reactions for the thermal atomic layer deposition of CoSi2 on itself. The slab was cut from the crystal at rev-vdW-DF2's lattice (a = 5.349 Å), and is 10.7 Å thick, with its lowest 50% of atoms held and Si outermost. In rev-vdW-DF2 it had the lowest surface energy of 18 endings of 9 low-index faces that aren't polar, each in its smallest cell, at chemical potentials midway between those of the film's equilibria with its two neighbouring solids. In rev-vdW-DF2's tests of this slab with Cl, CO and an adatom, a finer k-mesh than the energies' moved an energy of adsorption by up to 0.02 eV (1.6%), a wider cell (where the site was the same) by 0.01 eV (1.2%), and more held layers by 0.09 eV (7.5%), where the percentages are of those energies' mean size.", "method": "Plane-wave PAW DFT. rev-vdW-DF2 made the structures and vibrations, from starts that learned potentials proposed, and r²SCAN+rVV10, optB88-vdW and RPBE are single points on those structures. optB88-vdW is close kin to rev-vdW-DF2, so their agreement shows little, and RPBE has no dispersion, so it binds large fragments too weakly. A star marks what is adsorbed. Each fragment is alone in its cell on a clean face, where a film that grows is crowded and rough. Energies are electronic, with no zero-point energy unless they say so. The slab is Co36Si72, with its lowest 54 atoms held, in a cell of 1.12 nm² by 27.5 Å, with a dipole correction. Its k-mesh is 2×2 shifted for structures and 3×3 shifted for energies, which are extrapolated from a Gaussian smearing of 0.2 eV. Each energy had a search for lower electronic states. rev-vdW-DF2's also tested for a magnet, and the other methods have spin only where it found one. Free molecules and solids were relaxed in rev-vdW-DF2 too, in cells and meshes of their own, and each method has one cutoff for them and the slab. Atoms count as bonded within 1.22 times the sum of their covalent radii plus 0.1 Å, and hollows of different stacking aren't told apart. Wavenumbers are with the slab held still, so by the reduced mass the stretch of a bond to one of its atoms is too low, by up to about half where that atom is much the lighter.", "search": "The learned potential PET-MAD relaxed 40 starts, which were made by docking it at random sites. It then tried 16 changes to the lowest. Another learned potential relaxed 96 more starts. DFT relaxed 4 of the proposed structures.", "known_errors": ["Against 9 binding energies of H, O and small molecules on Ru, Rh and Ir, derived from measurements, the mean absolute error was 0.33 eV (29% of the mean size) in rev-vdW-DF2, 0.49 (43%) in r²SCAN+rVV10, 0.33 (29%) in optB88-vdW and 0.29 (25%) in RPBE. In rev-vdW-DF2, all of them were too strong. RPBE's error is mostly that of NH₃ and two alkanes, which it binds too weakly or not at all. In rev-vdW-DF2, 7 differences between them of over 0.2 eV (0.61 on average) were 25% off, and 100% had the right sign. So rev-vdW-DF2 missed our pass mark (0.2 eV and 25%, with differences under 50% off and 85% right in sign). Trends between faces are barely tested. No measured case had a halogen, a precursor or a large ligand, or was on Mo or a compound.", "A random 75 early fragments were searched again, about three times as hard and from another seed. In rev-vdW-DF2 that found a state over 0.1 eV lower (3% of a mean formation energy) in 6 of them, by at most 0.8 eV. The larger ones among them had had about 50 to 65 starts on PET-MAD, where later ones have 112."], "formation_energy_eV": {"reaction": "CH4(g) + NH3(g) → CNH* + 3 H2(g)", "rev-vdW-DF2": 2.14, "r²SCAN+rVV10": 2.28, "optB88-vdW": 2.12, "RPBE": 2.58, "range": "0.46 eV, 20% of their mean size (0.16 eV without RPBE)", "signs": "agree"}, "in_rev-vdW-DF2": {"bonded": "C to 1 Co", "bonds_to_the_slab_Å": {"C1–Co(s)": [1.77]}, "own_bonds_Å": {"C1–N2": 1.2, "N2–H3": 1.01}, "bader_charge_e": -0.23, "bader_charges_e": {"C1": 0.62, "N2": -1.32, "H3": 0.48}, "work_function_eV": {"clean": 5.15, "with_it": 4.57}, "d_band_centre_of_the_bonded_atoms_when_clean_eV": -1.26, "largest_move_of_a_slab_atom_Å": 0.29, "wavenumbers_cm-1": "51 70 151 378 399 425 520 1895 3585", "poses_and_their_eV_above_it_on_the_structures_mesh": [["C to 1 Co", 0.0], ["C to 1 Co and 2 Si; N to 1 Si", 0.04]], "structure_Å": "C1 0.00 0.00 1.37; N2 0.00 -0.04 2.58; H3 0.00 0.59 3.37; Co(s) 0.01 -0.11 -0.39"}, "run_times": ["a search for a fragment's poses with the learned potential PET-MAD (111 atoms): 269 s on 16 vCPUs (AMD EPYC).", "relaxations with a learned potential, and not DFT (111 atoms): 15 s on one shared H100.", "rev-vdW-DF2 relaxation of a slab, 5 runs (108 to 111 atoms): 32 to 181 s each on 16 vCPUs (AMD EPYC, Intel Xeon).", "rev-vdW-DF2 single point on a slab, with a search for lower electronic states, 4 runs (108 to 111 atoms): 19 to 571 s each on 16 vCPUs (AMD EPYC, Intel Xeon).", "r²SCAN+rVV10 single point on a slab, with a search for lower electronic states, 2 runs (108 to 111 atoms): 115 to 230 s each on 16 vCPUs (AMD EPYC).", "optB88-vdW single point on a slab, with a search for lower electronic states, 2 runs (108 to 111 atoms): 45 to 75 s each on 16 vCPUs (AMD EPYC).", "RPBE single point on a slab, with a search for lower electronic states, 2 runs (108 to 111 atoms): 34 to 53 s each on 16 vCPUs (AMD EPYC).", "rev-vdW-DF2 force constants of an adsorbate by finite differences in the DFT code (111 atoms): 346 s on 16 vCPUs (AMD EPYC)."]}